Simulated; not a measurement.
{"formula": "Rb2TeCl6", "space_group": "Fm-3m", "property": "electronic permittivity and Born charges", "method": {"name": "HSE06 perturbation theory, with the ions held, on the structure from r²SCAN+rVV10", "program": "dft", "known_error": "In our tests of HSE06 on 19 crystals without moments, the electronic permittivity was typically 2% from the measured one, and at worst 35% too low."}, "notes": ["The indices and the reflectance, at normal incidence, hold well below the gap and above the vibrations, and the polarisability is by Clausius and Mossotti's relation.", "Tensors have x along a and y in the plane of a and b, and a Born tensor is that of the atom at its site's listed position, with a row for each direction of the field.", "The structure's stability wasn't tested in HSE06.", "The values leave out spin–orbit coupling.", "The remaining notes are on the crystal's structure and ground state.", "The gap of a halide in r²SCAN+rVV10 is typically 25 to 35% too narrow, by our tests.", "With spin–orbit coupling a gap in r²SCAN+rVV10 is usually too narrow, so it needn't be nearer the real one than the gap without."], "caution": "The crystal's structure or ground state is in some doubt; see the notes after the results.", "structure": {"cell": {"a": 10.145}, "sites": [["Rb", "8c", 0.25, 0.25, 0.25], ["Te", "4a", 0, 0, 0], ["Cl", "24e", 0.2507, 0, 0]], "relaxed_in": "r²SCAN+rVV10", "starting_structure": "a measured one from the Crystallography Open Database"}, "values": {"electronic_permittivity": 3.28, "refractive_index": 1.81, "principal_refractive_indices": [1.812, 1.812, 1.812], "birefringence": 0.0, "reflectance_below_the_gap": 0.083, "electronic_polarisability_Å3_per_formula_unit": 26.9, "electronic_permittivity_tensor": [[3.28, 0, 0], [0, 3.28, 0], [0, 0, 3.28]], "born_charges_e": [{"site": "Rb", "mean": 1.26}, {"site": "Te", "mean": 4.56}, {"site": "Cl", "mean": -1.18, "tensor": [[-2.45, 0, 0], [0, -0.54, 0], [0, 0, -0.54]]}]}, "measured": ["The measured refractive index is 1.867, on a powder (Swanson et al., NBS Circular 539, 1959).", "An index that is measured with visible or near-infrared light lies above its long-wavelength limit, and the more so the nearer the light is to the gap.", "Measured: refractive index 1.867 (K2PtCl6 type, at 589 nm)."], "ground_state": {"method": "r²SCAN+rVV10", "program": "dft", "energy_above_hull_meV_per_atom": 0, "magnetic_order": "none"}, "notes_on_the_results": {"notes": ["The remaining notes are on the crystal's structure and ground state.", "Only estimates put some other structures of this formula higher, so one may still be lower. They rest on stored DFT results in the DFT code's r²SCAN, shifted by a fit to the scale of the DFT code's r²SCAN+rVV10. Only the shift depends on structures that a learned potential relaxed."]}, "run_times": {"this_property": ["HSE06 single point (9 atoms, 16 k-points): 8 s on 16 vCPUs (AMD EPYC).", "HSE06 DFPT permittivity and Born charges with their ground state (9 atoms, 16 k-points, 32-point k-mesh for the field's response in a reduced basis, 600-point k-mesh for the sum of the electric susceptibility, 2×2×2 k-mesh for the exact exchange in that response): 9.2 min on 16 vCPUs (AMD EPYC).", "Together these used 2.5 vCPU-hours."]}}